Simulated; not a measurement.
{"formula": "BiGaO3", "space_group": "P2_1/c", "property": "elastic stiffness", "method": {"name": "r²SCAN, from the stresses under strains of about 1% with the atoms relaxed, at 0 K", "program": "dft", "known_error": "In our tests of r²SCAN on semiconductors and insulators without moments, the bulk modulus was typically 6% from the measured one (167 crystals), and the shear modulus 4%, mostly too high (57)."}, "notes": ["The constants are the independent ones, in Voigt's notation, with x along a and y in the plane of a and b.", "The first three moduli are a polycrystal's, as Hill's means of Reuss's and Voigt's bounds, and they give the sound speeds and the Debye temperature. The hydrostatic bulk modulus is a single crystal's, in the limit of zero pressure. The minimum conductivity is Cahill's estimate of what vibrations alone would carry in the same solid fully disordered, at high temperature, and isn't the crystal's.", "An elastically stable crystal can still have unstable vibrations.", "The values leave out spin–orbit coupling.", "The remaining notes are on the crystal's structure and ground state.", "With spin–orbit coupling a gap in r²SCAN is usually too narrow, so it needn't be nearer the real one than the gap without."], "caution": "Some of these results are doubtful; see the notes after them.", "values": {"bulk_modulus_GPa": 54.2, "shear_modulus_GPa": 30.9, "young_modulus_GPa": 78.0, "poisson_ratio": 0.26, "elastically_stable": true, "elastic_constants_GPa": {"C11": 169, "C12": 49.1, "C13": 40.6, "C22": 163, "C23": 18.0, "C33": 52.8, "C44": 37.9, "C55": 12.5, "C66": 43.4, "C15": 10.1, "C25": 4.9, "C35": 7.7, "C46": -7.5}, "density_g_per_cm3": 7.6, "hydrostatic_bulk_modulus_GPa": 41.8, "bulk_modulus_bounds_GPa": [41.8, 66.7], "shear_modulus_bounds_GPa": [24.7, 37.2], "universal_anisotropy_index": 3.1, "bulk_over_shear_modulus": 1.75, "young_moduli_along_x_y_z_GPa": [129, 147, 40.5], "linear_compressibilities_along_x_y_z_per_TPa": [1.03, 4.18, 18.8], "longitudinal_sound_speed_km_per_s": 3.55, "transverse_sound_speed_km_per_s": 2.02, "mean_sound_speed_km_per_s": 2.24, "debye_temperature_K": 275, "minimum_lattice_thermal_conductivity_W_per_m_K": 0.72}, "structure": {"cell": {"a": 7.29, "b": 5.192, "c": 8.456, "beta": 116.82}, "sites": [["Bi", "4e", 0.2073, 0.2255, 0.1151], ["Ga", "4e", 0.4, 0.7411, 0.485], ["O", "4e", 0.1462, 0.6293, 0.4669], ["O", "4e", 0.3239, 0.0815, 0.3893], ["O", "4e", 0.4812, 0.5512, 0.3365]], "relaxed_in": "r²SCAN", "starting_structure": "a calculated one from the Alexandria database"}, "ground_state": {"method": "r²SCAN", "program": "dft", "energy_above_hull_meV_per_atom": 65, "magnetic_order": "none"}, "notes_on_the_results": {"notes": ["The crystal is so anisotropic that its polycrystal's moduli are only a rough guide.", "The remaining notes are on the crystal's structure and ground state.", "Another structure of this formula, a measured one (COD 4002370) in space group Pcca, lies 49 meV per atom below the crystal.", "Without spin–orbit coupling, a wide gap in r²SCAN of an oxide of Bi is typically within about 10% of the measured edge of absorption."]}, "run_times": {"this_property": ["r²SCAN relaxation in a fixed cell for the elastic constants, 9 runs (20 atoms, 72 k-points): from 13 s (2 steps) to 28 s (6 steps) on 16 vCPUs (AMD EPYC), summing to 3.2 min."]}}